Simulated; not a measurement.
{"material": "amorphous SiO₂/largely crystalline HfO₂ with an oxide layer of Cs, at 3.6×10¹⁴ cations/cm²", "family": "thinner and thicker dipole layers between amorphous silica and largely crystalline hafnia", "design": {"dopant": "Cs", "codopant": null, "share": 50, "cations": 4}, "added_cations_1e14_per_cm2": {"Cs": 3.63}, "method": "Learned potentials made this structure. NEP89 quenched the two films, and PET-MAD relaxed them, and then, with every mass set to 25 u, melted the middle of the stack at 5000 K, held it at 3200 K for 4.5 ps, cooled it to 1400 K in 9 ps and then to 100 K, and relaxed it. r²SCAN at 500 eV (PAW, Γ point, dipole correction) then relaxed it for up to 12 steps, towards 0.12 eV/Å. Atoms tagged 0 stayed where the potentials put them, and those tagged 2 moved as one body. The undoped stacks' and crystalline oxides' values were calculated beforehand in the DFT code, with the same PAW files. A threshold shift is the vacuum step of a blank, which is the same stack with a layer of HfO₂, less this stack's. The blank's layer has as many cations as this one. What HSE06 adds to the blank is taken from a blank with eight. No cell was tested for whether bonds still join the silica to the hafnia.", "check_against_measurements": "At this dose the method failed its check. With La, Al and Y, mean shifts from the blank were 0.165 V off, where predicting no shift gives 0.166, though the three came out in the measured order. From the stack with no layer, which wasn't the check's zero, they were 0.05 V off. The measured values were interpolated or scaled from other doses, and the other elements and quantities are unchecked at this one. No measured shift was compared for Cs.", "limits": "There is no silicon channel, gate metal or fixed charge, and the layer was put at the interface by hand. The potentials have no explicit long-range electrostatics. PET-MAD's energies favour large dipoles more than r²SCAN's do, so it probably exaggerates differences between layers. The slab's free faces can set its gap. The melt's height is fixed by an assumed volume for each oxide, which the added thickness mostly repeats.", "note": "This is one small glass. Its step scatters from glass to glass by 0.6 to 1.2 V, depending on the layer, so only the mean of many is a prediction. A state's shares are as the DFT code divides it among the atoms, and another division would give other shares.", "zero_of_the_shifts": "The blank only adds HfO₂ to HfO₂, which should shift nothing, yet its vacuum step lies 0.21 ± 0.05 V from that of the stack with no layer, for an unknown cause. So the zero of these shifts is unsure by about that much, and those from the blank were mostly more negative than the measured ones.", "threshold_shift_of_all_cells_V": {"mean": -1.535, "standard_error": 0.116, "cells": 126, "mean_from_the_stack_with_no_layer": -1.317}, "r2SCAN": {"vacuum_step_hafnia_less_silica_eV": -0.804, "slab_gap_eV": 3.857, "highest_filled_state_shares": {"O": 0.96, "Si": 0.0, "Hf": 0.04, "Cs": 0.0}, "lowest_empty_state_shares": {"O": 0.52, "Si": 0.03, "Hf": 0.21, "Cs": 0.24}, "threshold_shift_V": -1.048, "largest_force_left_eV_per_angstrom": 0.083, "dopants": {"Cs": {"effective_coordination_number": 5.57, "oxygen_bond_angstrom": 3.094, "share_of_its_oxygens_on_Si": 0.7, "share_of_its_oxygens_on_Hf": 0.4}}, "Si_O_Si_bridges": 47, "oxygens_on_one_Si": 3, "O_O_bonds": 0}, "structure_from_the_learned_potentials": {"cell_angstrom": [10.5, 10.5, 28.0], "elements": "O O O O Si O Si O O O O O Si O O Si Si Si O Si Si O O O Si O Si O O Si O O O Si O O O O O Si Si O O Si O O O O O Si Si O O O O O O Si Si O Si O O O Si Si O O Si O O Si O O Hf Hf O O O O O O O O O Hf Hf O Hf O Hf Hf Hf Hf O O Hf O Hf O O O O O O O O Hf Hf O Hf Hf Hf O O O Hf O O O O O O Hf O Hf O O O O O O Hf Hf O O O Hf O O O O Hf Hf Cs Cs O O Cs Cs", "tags": "101100001101111010111001000011101101111100010001011101000000111001010010112112121122211212111222212212111212222211222221211211111212212111122212111111", "positions_angstrom": [[3.425, 7.485, 10.358], [8.443, 6.073, 7.57], [4.496, 5.396, 14.832], [4.891, 9.231, 11.605], [9.724, 2.888, 8.051], [2.887, 0.908, 7.756], [4.263, 3.494, 6.724], [10.034, 6.24, 5.56], [0.946, 9.244, 9.754], [0.341, 0.644, 11.556], [4.219, 4.968, 6.057], [9.801, 6.682, 9.984], [3.419, 1.761, 9.121], [5.163, 5.581, 9.821], [0.778, 5.965, 11.938], [7.697, 0.242, 5.581], [0.547, 1.964, 10.519], [8.454, 5.959, 5.937], [6.107, 1.035, 11.408], [1.751, 4.76, 11.454], [3.265, 5.839, 13.887], [3.634, 6.554, 7.918], [2.22, 6.694, 5.754], [6.1, 3.867, 11.692], [1.938, 1.7, 6.669], [7.77, 4.581, 5.346], [6.352, 8.117, 5.84], [4.83, 7.526, 5.696], [7.771, 5.24, 9.929], [5.483, 10.293, 10.472], [6.354, 3.066, 9.488], [3.028, 2.708, 5.968], [8.918, 8.869, 8.772], [9.047, 5.626, 9.007], [8.655, 2.882, 6.864], [9.733, 2.039, 9.524], [3.622, 7.238, 13.02], [2.814, 4.698, 12.729], [1.931, 1.674, 9.834], [5.616, 2.499, 10.852], [7.491, 9.409, 8.224], [9.236, 10.458, 5.137], [0.541, 7.594, 7.655], [0.826, 9.575, 11.32], [6.641, 9.567, 5.108], [3.904, 3.24, 8.316], [10.012, 4.357, 8.686], [6.702, 9.674, 9.632], [6.643, 8.289, 7.423], [3.666, 6.13, 9.483], [6.365, 4.57, 10.17], [2.311, 9.33, 11.982], [7.672, 0.173, 7.215], [10.29, 8.484, 11.928], [0.144, 10.117, 7.422], [0.609, 8.67, 5.254], [5.844, 3.1, 6.552], [0.024, 8.908, 8.503], [0.727, 7.261, 6.054], [7.322, 1.73, 5.029], [9.922, 6.859, 11.638], [0.849, 3.358, 11.414], [2.514, 5.109, 10.06], [1.306, 0.767, 5.497], [0.179, 10.134, 5.792], [3.548, 8.264, 11.754], [0.671, 2.4, 7.47], [8.71, 6.498, 12.56], [3.73, 6.478, 6.321], [7.495, 7.1, 5.295], [4.415, 0.415, 9.481], [7.357, 3.101, 5.935], [7.536, 5.442, 19.165], [2.258, 1.987, 19.079], [7.411, 7.184, 22.543], [1.186, 3.727, 18.734], [7.76, 3.722, 17.25], [8.559, 1.934, 22.971], [4.968, 1.948, 19.281], [8.885, 3.685, 21.158], [7.458, 1.94, 19.104], [10.18, 7.178, 17.388], [3.309, 5.43, 22.968], [0.912, 3.681, 20.965], [0.872, 8.933, 22.924], [1.115, 0.218, 18.8], [8.91, 1.931, 17.772], [8.56, 8.932, 22.971], [6.252, 3.757, 18.795], [6.16, 3.686, 20.958], [3.668, 8.989, 17.697], [3.705, 1.978, 17.667], [1.166, 7.198, 18.766], [7.412, 3.684, 22.544], [3.315, 8.938, 22.967], [6.119, 8.935, 22.912], [4.751, 8.936, 21.438], [10.301, 5.43, 19.311], [10.003, 8.934, 21.449], [3.314, 1.934, 22.967], [7.771, 0.175, 17.252], [3.631, 3.684, 21.15], [4.028, 2.487, 10.688], [5.062, 5.435, 19.32], [10.227, 8.963, 19.288], [3.635, 7.185, 21.158], [2.252, 8.98, 19.133], [4.75, 1.936, 21.438], [7.414, 0.183, 22.544], [0.87, 1.936, 22.926], [10.002, 1.935, 21.45], [2.164, 3.683, 22.548], [6.35, 0.181, 18.797], [10.202, 0.221, 17.339], [8.884, 7.187, 21.153], [6.114, 5.435, 22.915], [2.164, 7.184, 22.549], [6.161, 7.183, 20.956], [0.913, 7.187, 20.964], [4.911, 3.676, 17.283], [3.634, 0.187, 21.151], [2.268, 5.451, 18.604], [2.514, 0.218, 17.233], [2.169, 0.184, 22.55], [2.431, 7.462, 17.132], [6.242, 7.105, 18.787], [10.195, 3.692, 17.358], [10.226, 1.926, 19.3], [4.862, 7.169, 17.267], [0.867, 5.438, 22.916], [2.157, 5.898, 15.068], [8.557, 5.437, 22.968], [4.748, 5.434, 21.44], [3.436, 5.585, 16.775], [6.118, 1.937, 22.911], [4.973, 8.928, 19.265], [2.431, 3.506, 16.967], [8.934, 5.455, 17.799], [7.728, 7.14, 17.236], [8.887, 0.184, 21.158], [0.913, 0.183, 20.969], [6.162, 0.183, 20.958], [8.922, 8.92, 17.749], [9.998, 5.437, 21.444], [0.379, 3.782, 14.598], [7.549, 8.982, 13.347], [7.462, 8.908, 19.084], [4.974, 0.22, 17.295], [3.328, 1.48, 13.398], [7.115, 4.807, 14.349]]}, "structure_after_r2SCAN": {"cell_angstrom": [10.5, 10.5, 28.0], "elements": "O O O O Si O Si O O O O O Si O O Si Si Si O Si Si O O O Si O Si O O Si O O O Si O O O O O Si Si O O Si O O O O O Si Si O O O O O O Si Si O Si O O O Si Si O O Si O O Si O O Hf Hf O O O O O O O O O Hf Hf O Hf O Hf Hf Hf Hf O O Hf O Hf O O O O O O O O Hf Hf O Hf Hf Hf O O O Hf O O O O O O Hf O Hf O O O O O O Hf Hf O O O Hf O O O O Hf Hf Cs Cs O O Cs Cs", "tags": "101100001101111010111001000011101101111100010001011101000000111001010010112112121122211212111222212212111212222211222221211211111212212111122212111111", "positions_angstrom": [[3.428, 7.628, 10.238], [8.443, 6.073, 7.57], [4.484, 5.695, 14.692], [4.892, 9.356, 11.555], [9.724, 2.888, 8.051], [2.887, 0.908, 7.756], [4.263, 3.494, 6.724], [10.034, 6.24, 5.56], [0.928, 9.283, 9.746], [0.326, 0.706, 11.547], [4.219, 4.968, 6.057], [9.808, 6.714, 9.963], [3.427, 1.776, 9.11], [5.199, 5.7, 9.821], [0.854, 6.062, 11.847], [7.697, 0.242, 5.581], [0.562, 2.001, 10.495], [8.454, 5.959, 5.937], [6.159, 1.132, 11.352], [1.796, 4.827, 11.383], [3.256, 6.033, 13.727], [3.634, 6.554, 7.918], [2.22, 6.694, 5.754], [6.056, 3.929, 11.632], [1.938, 1.7, 6.669], [7.77, 4.581, 5.346], [6.352, 8.117, 5.84], [4.83, 7.526, 5.696], [7.794, 5.264, 9.944], [5.539, 10.383, 10.442], [6.328, 3.145, 9.432], [3.028, 2.708, 5.968], [8.918, 8.859, 8.754], [9.06, 5.64, 9.006], [8.655, 2.882, 6.864], [9.735, 2.048, 9.516], [3.665, 7.371, 12.842], [2.854, 4.797, 12.653], [1.941, 1.65, 9.83], [5.597, 2.562, 10.799], [7.491, 9.409, 8.224], [9.236, 10.458, 5.137], [0.541, 7.594, 7.655], [0.792, 9.64, 11.304], [6.641, 9.567, 5.108], [3.904, 3.24, 8.316], [10.012, 4.357, 8.686], [6.738, 9.701, 9.634], [6.643, 8.289, 7.423], [3.695, 6.219, 9.475], [6.362, 4.638, 10.135], [2.3, 9.44, 11.912], [7.672, 0.173, 7.215], [10.277, 8.533, 11.912], [0.144, 10.117, 7.422], [0.609, 8.67, 5.254], [5.844, 3.1, 6.552], [0.024, 8.908, 8.503], [0.727, 7.261, 6.054], [7.322, 1.73, 5.029], [9.959, 6.91, 11.612], [0.888, 3.43, 11.328], [2.56, 5.176, 10.004], [1.306, 0.767, 5.497], [0.179, 10.134, 5.792], [3.546, 8.412, 11.628], [0.671, 2.4, 7.47], [8.811, 6.451, 12.574], [3.73, 6.478, 6.321], [7.495, 7.1, 5.295], [4.496, 0.49, 9.416], [7.357, 3.101, 5.935], [7.37, 6.041, 18.728], [2.106, 2.515, 18.716], [7.25, 7.766, 22.115], [1.018, 4.267, 18.341], [7.596, 4.276, 16.887], [8.398, 2.516, 22.542], [4.832, 2.494, 18.873], [8.724, 4.267, 20.73], [7.316, 2.501, 18.712], [10.032, 7.767, 16.965], [3.148, 6.012, 22.54], [0.75, 4.263, 20.537], [0.711, 9.515, 22.495], [0.96, 0.773, 18.387], [8.747, 2.501, 17.377], [8.399, 9.514, 22.543], [6.114, 4.323, 18.399], [5.999, 4.268, 20.53], [3.509, 9.539, 17.288], [3.534, 2.513, 17.305], [1.014, 7.764, 18.351], [7.25, 4.266, 22.116], [3.154, 9.519, 22.539], [5.958, 9.517, 22.484], [4.59, 9.518, 21.009], [10.133, 6.018, 18.886], [9.842, 9.516, 21.02], [3.153, 2.516, 22.538], [7.605, 0.765, 16.831], [3.469, 4.266, 20.722], [4.01, 2.51, 10.674], [4.874, 6.029, 18.835], [10.081, 9.538, 18.865], [3.474, 7.766, 20.73], [2.103, 9.554, 18.722], [4.589, 2.518, 21.009], [7.253, 0.764, 22.116], [0.709, 2.517, 22.497], [9.841, 2.517, 21.022], [2.003, 4.264, 22.119], [6.192, 0.754, 18.372], [10.043, 0.776, 16.923], [8.722, 7.769, 20.724], [5.953, 6.017, 22.487], [2.003, 7.766, 22.12], [6.0, 7.764, 20.528], [0.752, 7.769, 20.536], [4.752, 4.205, 16.932], [3.473, 0.769, 20.722], [2.102, 5.99, 18.272], [2.344, 0.776, 16.807], [2.008, 0.765, 22.121], [2.309, 7.98, 16.776], [6.105, 7.708, 18.35], [10.022, 4.274, 16.963], [10.082, 2.498, 18.872], [4.758, 7.793, 16.826], [0.706, 6.02, 22.488], [2.114, 6.238, 14.84], [8.396, 6.019, 22.539], [4.587, 6.015, 21.011], [3.381, 6.058, 16.561], [5.957, 2.519, 22.483], [4.826, 9.512, 18.838], [2.269, 4.024, 16.643], [8.786, 6.044, 17.385], [7.582, 7.738, 16.793], [8.726, 0.766, 20.73], [0.752, 0.765, 20.54], [6.001, 0.765, 20.53], [8.78, 9.508, 17.339], [9.837, 6.019, 21.015], [0.206, 4.237, 14.283], [7.298, 8.68, 13.597], [7.322, 9.494, 18.663], [4.818, 0.784, 16.861], [3.091, 1.56, 13.38], [6.967, 4.769, 14.144]]}, "run_times": ["melt and quench of 2 cells with the learned potential PET-MAD, 64 runs (150 atoms): 2,106 to 4,467 s each on 4 vCPUs (AMD EPYC, Intel Xeon).", "r²SCAN relaxation, 127 runs (150 atoms): 109 to 1,030 s each on 16 vCPUs (AMD EPYC, Intel Xeon).", "HSE06 single point, 4 runs (150 atoms): 405 to 669 s each on 16 vCPUs (AMD EPYC, Intel Xeon)."]}